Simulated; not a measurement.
{"formula": "MgZnV4O10", "space_group": "Amm2", "property": "altermagnetism and spin splitting", "method": {"name": "r²SCAN+U (U = 1 eV on V)", "program": "dft", "known_error": "Its classing of a given order agreed with a second analysis for all 137 antiferromagnets in our tests, and r²SCAN overstated the largest splitting by 40% in the one metal that we set against photoemission (Yang et al., arXiv:2405.12575)."}, "notes": ["These values belong to the calculated collinear order, which may well not be the real one, and another order would have others.", "The remaining notes are on the crystal's structure and ground state.", "r²SCAN+U can choose the wrong magnetic order, or give one to a crystal that really has none.", "A U can give moments to a compound with one d electron that really has none, as it does the metal SrVO₃, and VO₂, whose ions really pair."], "caution": "The crystal's structure or ground state is in some doubt; see the notes after the results.", "values": {"is_altermagnet": true, "largest_spin_moment_within_a_sphere_μB": 0.72, "wave_type": "d", "mean_splitting_in_the_top_1_eV_of_filled_states_eV": 0.001, "mean_splitting_in_the_bottom_1_eV_of_empty_states_eV": 0.003, "largest_splitting_in_those_filled_states_eV": 0.008, "is_clearly_below_other_sorts_of_order": false, "best_other_order_less_best_altermagnet_meV_per_magnetic_atom": 0.5}, "structure": {"cell": {"a": 11.125, "b": 3.639, "c": 10.029}, "sites": [["Mg", "2a", 0, 0, 0], ["Zn", "2b", 0.5, 0, 0.2128], ["V", "4c", 0.1513, 0, 0.3089], ["V", "4c", 0.3466, 0, 0.9071], ["O", "2a", 0, 0, 0.4112], ["O", "2b", 0.5, 0, 0.8049], ["O", "4c", 0.1221, 0, 0.1503], ["O", "4c", 0.1723, 0, 0.8748], ["O", "4c", 0.3243, 0, 0.3437], ["O", "4c", 0.3781, 0, 0.0654]], "relaxed_in": "r²SCAN+U (U = 1 eV on V)", "starting_structure": "a calculated one from the Materials Project"}, "ground_state": {"method": "r²SCAN+U", "program": "dft", "energy_above_hull_meV_per_atom": 25, "magnetic_order": "antiferromagnetic"}, "notes_on_the_results": {"notes": ["In the calculated order, spins are parallel out to 3.00 Å, and opposed in all of the V1–V1 pairs at 3.37 Å and in all of the V2–V2 pairs at 3.41 Å. An element's sites are numbered as they come in the structure. The real crystal's pattern can be another.", "It is an altermagnet, of d-wave type. No translation or inversion takes one spin's atoms to the other's, but a twofold rotation does. So the two spins' bands are split, with a sign that changes across two surfaces through Γ. Of the orders that were searched, the best that isn't an altermagnet lies within 0.5 meV per V of it, which is too close to rank. An order that alternates from cell to cell is no altermagnet. For each of the 5 distinct ways to double the cell, the one that is most like this order was also run, with no atom moved from this order's own relaxed structure. The lowest of those, which alternates across the (001) planes, lies 0.7 meV per V higher. The energy that is given for the best other order counts the lowest of the doubled cells too.", "The splittings leave out spin–orbit coupling, and are between each band and the same band of the other spin at its k-point. A mean splitting is over a mesh of 1,009 k-points that is skewed to keep off the planes where symmetry allows no splitting. The largest splitting found in the top 1 eV of the filled states is 0.008 eV, between −0.67 and −0.67 eV from the valence top, at a point near k = (0.33, 0, 0.5). Bands are paired in order of energy, which understates a splitting where they cross. Here k is in the reciprocal axes of the conventional cell.", "The remaining notes are on the crystal's structure and ground state.", "Learned potentials relaxed some other structures of this formula and put them higher, and DFT didn't calculate them, so one may still be lower."]}, "run_times": {"this_property": ["r²SCAN+U single point with band energies, 2 runs (16 atoms, 192 k-points, bands at 252 k-points, spin-polarised): 49 to 50 s each on 16 vCPUs (AMD EPYC).", "r²SCAN+U single point, 6 runs (spin-polarised): from 12 s (16 atoms, 96 k-points) to 23 s (32 atoms, 48 k-points) on 16 vCPUs (AMD EPYC), summing to 1.7 min.", "Together these used 54 vCPU-minutes."]}}